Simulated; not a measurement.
{"formula": "CaY3S4", "space_group": "I4/mmm", "property": "electric field gradients and quadrupole couplings", "method": {"name": "r²SCAN", "program": "dft", "known_error": "In our tests on 74 crystals, 83 quadrupole couplings of various elements lay typically 10% from the measured ones, and within 25% four times in five, though small ones can be far off."}, "notes": ["The gradients are for atoms at rest. Vzz is the tensor's principal value of largest size. A coupling is the size of eQVzz/h, for the isotope's tabulated quadrupole moment Q (Stone, IAEA, INDC(NDS)-0833, 2021). A site's number counts its element's sites in the structure's order."], "caution": "Some of these results are doubtful; see the notes after them.", "structure": {"cell": {"a": 5.551, "c": 11.107}, "sites": [["Ca", "2a", 0, 0, 0], ["Y", "2b", 0, 0, 0.5], ["Y", "4d", 0, 0.5, 0.25], ["S", "4c", 0, 0.5, 0], ["S", "4e", 0, 0, 0.2491]], "relaxed_in": "r²SCAN", "starting_structure": "a calculated one from the Alexandria database"}, "values": {"sites": {"Ca": {"Vzz_1e21_V_per_m2": 0.22, "asymmetry": 0.0, "isotope": "43Ca", "quadrupole_coupling_size_MHz": 0.222, "highest_NQR_line_MHz": 0.048}, "Y1": {"Vzz_1e21_V_per_m2": -0.85, "asymmetry": 0.0}, "Y2": {"Vzz_1e21_V_per_m2": 0.04, "asymmetry": 0.0}, "S1": {"Vzz_1e21_V_per_m2": -1.57, "asymmetry": 0.17, "Vzz_axis": "at right angles to c (towards a neighbouring Ca)", "isotope": "33S", "quadrupole_coupling_size_MHz": 2.64, "highest_NQR_line_MHz": 1.33}, "S2": {"Vzz_1e21_V_per_m2": -0.48, "asymmetry": 0.0, "Vzz_axis": "along c (along its bonds to Ca and Y)", "isotope": "33S", "quadrupole_coupling_size_MHz": 0.804, "highest_NQR_line_MHz": 0.402}}}, "ground_state": {"method": "r²SCAN", "program": "dft", "energy_above_hull_meV_per_atom": 12, "magnetic_order": "none"}, "notes_on_the_results": {"notes": ["At S2, a coarser mesh of k-points changes the gradient by 5%.", "By Löwdin's projections, S1's p orbital along the axis of Vzz holds 1.63 electrons, and the two across it 1.58 each on average; S2's p orbital along the axis of Vzz holds 1.60 electrons, and the two across it 1.58 each on average. These counts move charge from anions to cations, so they compare only between sites with like neighbours, and to about 0.03 electron. In our tests an imbalance of under 0.2 electron followed the gradient poorly.", "At Ca, Y1 and Y2, a coarser mesh of k-points may change the gradient by up to a quarter, or by 0.04 × 10²¹ V/m² where it is small."]}, "run_times": {"this_property": ["r²SCAN single point with electric field gradients (8 atoms, 2,304 k-points): 9 s on 16 vCPUs (AMD EPYC).", "r²SCAN single point with electric field gradients (8 atoms, 1,024 k-points): 16 s on 4 vCPUs (AMD EPYC).", "r²SCAN single point (8 atoms, 600 k-points): 14 s on 4 vCPUs (AMD EPYC).", "Together these used 4.4 vCPU-minutes."]}}